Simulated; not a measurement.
{"title": "On bare MgO(100), one Mg atom takes 2 Cl and then 1 TMEDA", "sort": "ligand addition", "process": "A model of a step in thermal atomic layer etching. Materials and reagents are varied systematically, so this pair needn't be a known or workable etch.", "surface": "bare MgO(100). The reacting atom is one of the top Mg atoms, chosen for its low coordination. It starts with 5 O as neighbours.", "notation": "Each energy is that of its equation's right side less the left, so it's negative where energy is released. What isn't in square brackets is a gas. TMEDA is tetramethylethylenediamine.", "series": [{"series": "On oxides, a metal atom takes 2 Cl and then 1 TMEDA", "what_changes": "the surface", "here": "bare MgO(100)"}, {"series": "On the (100) face of a rock-salt oxide, a metal atom takes 2 Cl and then 1 TMEDA", "what_changes": "the compound", "here": "MgO"}, {"series": "On bare MgO(100), one Mg atom takes 2 Cl and then 1 of a neutral base", "what_changes": "the ligand", "here": "TMEDA"}], "method": {"slab": "The slab was cut from the bulk crystal, with 3 planes, of which the lowest is held. Its back is bare and relaxed. For this record DFT relaxed all but the 32 held atoms of the slab's 96 (Mg₄₈O₄₈), in a periodic cell of 11.87 by 11.87 Å at 90° (1.41 nm²) that is 25 Å high.", "dft": "Plane-wave PAW DFT in our DFT code, with a cutoff of 570 eV (around which the plane waves fade out), the Γ point alone, Gaussian smearing of 0.02 eV and a dipole correction. Each gas is one molecule in a box, at the same cutoff. Structures were converged on r²SCAN+rVV10's own forces, to 0.03 eV/Å unless a doubt says otherwise, by our optimiser, in which a learned potential only chooses the next point. Each energy is then a single point with a search for lower electronic states, magnetic ones included. The values in HSE06-D3(BJ), rev-vdW-DF2, RPBE and ωB97M-V are such single points on r²SCAN+rVV10's structures, and not those methods' own minima or saddles. RPBE has no dispersion term, so can put a state that dispersion binds, as it does a large adsorbed molecule, far too high.", "search": "Each changed surface was searched with the potential PET-MAD-S 1.6, learned from r²SCAN without spin, with D3(BJ) added, in 528 to 768 relaxations from random starts, short hot dynamics, ligands placed anew, hops of anions and hops of protons. Only forms in which every ligand is whole and bonded to the reacting atom, and no other metal atom has moved by over 1.6 Å, were counted. Those counts include a deeper search, from new starts and with more moves of anions, for the surface with 2 Cl on its Mg atom and 2 H on its O atoms, the surface with 2 Cl and 1 TMEDA on its Mg atom and 2 H on its O atoms and the surface without its Mg atom and with 2 H in its place. Some of its starts had the Cl and OH where other ligands' searches had put them. The vacancy was also searched without the limit on moves, which gained 0.1 eV at most. Molecules' shapes and spins were searched with the learned potential OrbMol-v2. DFT relaxed the lowest one or few of each, and its own lowest is given. A lower form may exist.", "crystal": "The bulk crystal is MgO in the space group Fm-3m, relaxed in r²SCAN+rVV10, with a 8×8×8 mesh of k-points."}, "known_errors": ["This sort of step hasn't been checked against measurements on surfaces.", "A search with twice the effort and another seed led DFT to a form of one of the changed surfaces over 0.1 eV lower in 11 of 46 repeated cases (by up to 1.33 eV). Those repeats were made without any deeper search. On halides, slabs with 1.5 to 2.1 times the atoms changed 12 cases' energies by 0.076 eV on average (2.1% of their mean size), and by at most 0.22. VASP, on the same structures and where it found the same total moments, changed 26 cases' energies by 0.035 eV on average (1.3% of their mean size), and by at most 0.18. A finer k-mesh changed 24 cases' energies by 0.007 eV on average (0.2% of their mean size), and by at most 0.08.", "With two or more ligands on the atom, one search alone can miss a far lower form. ", "Molecules and crystals passed our check of the changes between like cases, against measured or tabulated enthalpies, which include the vibrations that these energies lack. r²SCAN+rVV10's mean errors, with their shares of the enthalpies' mean size, were 0.17 eV (5%) for 19 sublimations of halides, 0.10 eV (9%) for 13 gaseous dimers and adducts, 0.31 eV (33%) for 9 gas reactions that each exchange two to four F for Cl (half of it from InF₃ alone) and 0.33 eV (35%) for 4 reactions that form gaseous acetylacetonates. In the first two groups its values mostly lie above the enthalpies. On r²SCAN+rVV10's structures the four shares were 4, 8, 50 and 52% in HSE06-D3(BJ); 11, 10, 39 and 46% in rev-vdW-DF2; 43, 42, 41 and 53% in RPBE; 4, 5, 35 and 24% in ωB97M-V.", "Energies are electronic ones, extrapolated to no smearing, with no zero-point, thermal or entropy terms and no spin–orbit coupling. They hold for this slab and coverage, and the slab's size wasn't varied for this case.", "These are differences between minima. No barrier was calculated, nor any decomposition of the ligands, and each gas is the one written molecule, though some would condense or form larger ones."], "values": [{"quantity": "energy to take up the last ligand", "definition": "[the surface with 2 Cl on its Mg atom and 2 H on its O atoms] + TMEDA → [the surface with 2 Cl and 1 TMEDA on its Mg atom and 2 H on its O atoms]", "eV": {"r²SCAN+rVV10": -1.39, "HSE06-D3(BJ)": -1.54, "rev-vdW-DF2": -1.16, "RPBE": 0.36, "ωB97M-V": -1.51}, "agreement": "The 4 methods with dispersion agree on the sign, and span 0.38 eV, or 27% of r²SCAN+rVV10's value. RPBE, without dispersion, has the opposite sign to r²SCAN+rVV10."}, {"quantity": "energy for the atom to leave with its ligands", "definition": "[the surface with 2 Cl and 1 TMEDA on its Mg atom and 2 H on its O atoms] → [the surface without its Mg atom and with 2 H in its place] + MgCl₂(TMEDA)", "eV": {"r²SCAN+rVV10": 2.42, "HSE06-D3(BJ)": 3.01, "rev-vdW-DF2": 2.0, "RPBE": 0.13, "ωB97M-V": 2.45}, "agreement": "The 4 methods with dispersion agree on the sign, and span 1.01 eV, or 42% of r²SCAN+rVV10's value. RPBE, without dispersion, has the same sign as r²SCAN+rVV10."}, {"quantity": "energy of the whole removal from this site", "definition": "[the starting surface] + 2 HCl + TMEDA → [the surface without its Mg atom and with 2 H in its place] + MgCl₂(TMEDA)", "eV": {"r²SCAN+rVV10": -1.34, "HSE06-D3(BJ)": -1.09, "rev-vdW-DF2": -1.14, "RPBE": -0.86, "ωB97M-V": -1.32}, "agreement": "The 4 methods with dispersion agree on the sign, and span 0.25 eV, or 19% of r²SCAN+rVV10's value. RPBE, without dispersion, has the same sign as r²SCAN+rVV10."}, {"quantity": "energy of the whole removal from the bulk crystal", "definition": "[one Mg atom's share of the bulk crystal] + 2 HCl + TMEDA → MgCl₂(TMEDA) + H₂O", "eV": {"r²SCAN+rVV10": -0.89, "HSE06-D3(BJ)": -0.73, "rev-vdW-DF2": -0.88, "RPBE": -1.08, "ωB97M-V": -0.93}, "agreement": "The 4 methods with dispersion agree on the sign, and span 0.20 eV, or 22% of r²SCAN+rVV10's value. RPBE, without dispersion, has the same sign as r²SCAN+rVV10."}], "notes": ["In the search for the surface with 2 Cl on its Mg atom and 2 H on its O atoms, the learned potential met a form 0.20 eV below its own lowest, in which a ligand was no longer bonded to the reacting atom, and which DFT didn't calculate. That form was passed over, so the state may be metastable.", "In the search for the surface with 2 Cl and 1 TMEDA on its Mg atom and 2 H on its O atoms, the learned potential met a form 0.50 eV below its own lowest, in which a ligand was no longer bonded to the reacting atom, and which DFT didn't calculate. That form was passed over, so the state may be metastable."], "states": {"about": "All of these are r²SCAN+rVV10's, unless a key names another method. An atom's number is its place in the cell, and a bonded neighbour is any atom within about 1.3 times the sum of the covalent radii. A slab's gap and edges are those of the whole thin slab at its k-points, surface states and underside included, so they aren't the material's own. Where a molecule has no bound empty level, its LUMO is a state of its box. The dipole is the whole cell's, and is positive where its positive end is on top. Numbers differ from state to state. Positions are those of the reacting atom, its ligands and their bonded neighbours, or of the atoms around a vacancy, with the vacuum along +z.", "each": [{"state": "the starting surface", "formula": "Mg₄₈O₄₈", "bonded_neighbours_Å": {"Mg74": "O58 2.08, O90 2.10, O89 2.10, O85 2.10, O86 2.10"}, "bonds_that_tie_it_to_the_surface_Å": {"Mg74": [2.08, 2.1, 2.1, 2.1, 2.1]}, "bader_charges_e": {"Mg74": 1.74}, "gap_eV": {"r²SCAN+rVV10": 4.09, "HSE06-D3(BJ)": 4.89}, "band_edges_from_the_vacuum_eV": {"r²SCAN+rVV10": {"highest_filled": -5.45, "lowest_empty": -1.36}, "HSE06-D3(BJ)": {"highest_filled": -6.1, "lowest_empty": -1.22}}, "dipole_e_Å": 0.0, "positions_Å": "O58 5.91 2.96 8.12; Mg74 5.91 2.96 10.20; O85 4.43 1.48 10.24; O86 4.43 4.44 10.24; O89 7.40 1.48 10.24; O90 7.40 4.44 10.24"}, {"state": "the surface with 2 Cl on its Mg atom and 2 H on its O atoms", "formula": "Mg₄₈H₂O₄₈Cl₂", "bonded_neighbours_Å": {"Mg74": "O89 1.98, O85 1.99, Cl99 2.37, Cl100 2.37", "H97": "O90 0.98", "H98": "O86 0.98"}, "bonds_that_tie_it_to_the_surface_Å": {"Mg74": [1.98, 1.99]}, "ligands'_bonds_to_metal_atoms_Å": ["Cl: Cl99–Mg74 2.37", "Cl: Cl100–Mg73 2.51, Cl100–Mg74 2.37"], "rise_from_its_starting_place_Å": 1.2, "bader_charges_e": {"Mg74": 1.72, "Cl99": -0.81, "Cl100": -0.89, "sum over the ligands": -1.69}, "gap_eV": {"r²SCAN+rVV10": 4.16, "HSE06-D3(BJ)": 4.97}, "dipole_e_Å": -0.8}, {"state": "the surface with 2 Cl and 1 TMEDA on its Mg atom and 2 H on its O atoms", "formula": "Mg₄₈C₆H₁₈N₂O₄₈Cl₂", "other_starts_relaxed_by_dft_lie_higher_by_eV": [0.0, 0.0, 0.38, 0.56, 0.82, 0.83, 0.96], "bonded_neighbours_Å": {"Mg74": "O86 2.01, O85 2.10, N104 2.35, Cl124 2.44, Cl97 2.68", "H98": "O90 0.98", "H123": "O89 0.98"}, "bonds_that_tie_it_to_the_surface_Å": {"Mg74": [2.01, 2.1]}, "ligands'_bonds_to_metal_atoms_Å": ["Cl: Cl97–Mg74 2.68, Cl97–Mg75 2.51", "TMEDA: N99–Mg69 2.43, N104–Mg74 2.35", "Cl: Cl124–Mg74 2.44"], "rise_from_its_starting_place_Å": 1.41, "bader_charges_e": {"Mg74": 1.74, "Cl97": -0.84, "N99": -1.07, "N104": -1.1, "Cl124": -0.83, "sum over the ligands": -1.76}, "gap_eV": {"r²SCAN+rVV10": 4.16, "HSE06-D3(BJ)": 4.98}, "band_edges_from_the_vacuum_eV": {"r²SCAN+rVV10": {"highest_filled": -5.57, "lowest_empty": -1.4}, "HSE06-D3(BJ)": {"highest_filled": -6.27, "lowest_empty": -1.29}}, "dipole_e_Å": -0.09, "positions_Å": "Mg69 2.90 -0.02 10.41; Mg74 5.08 3.10 11.61; Mg75 5.83 6.01 10.33; O85 4.36 1.51 10.44; O86 4.31 4.45 10.32; O89 7.57 1.38 10.22; O90 7.61 4.44 10.32; Cl97 6.15 5.30 12.72; H98 7.29 4.46 11.25; N99 2.52 -0.29 12.79; C100 3.11 -1.57 13.18; C101 1.09 -0.31 13.13; C102 3.20 0.78 13.54; C103 2.56 2.14 13.32; N104 3.53 3.25 13.37; C105 2.79 4.52 13.28; C106 4.21 3.24 14.69; H107 2.58 -2.38 12.67; H108 4.16 -1.59 12.89; H109 3.02 -1.74 14.26; H110 0.94 -0.42 14.22; H111 0.60 0.60 12.80; H112 0.62 -1.16 12.63; H113 3.21 0.53 14.61; H114 4.24 0.80 13.20; H115 2.07 2.15 12.34; H116 1.77 2.32 14.07; H117 3.50 5.34 13.24; H118 2.13 4.64 14.15; H119 2.17 4.51 12.37; H120 4.80 2.34 14.80; H121 3.46 3.30 15.49; H122 4.88 4.09 14.74; H123 7.26 1.63 11.12; Cl124 6.64 1.77 12.92"}, {"state": "TMEDA", "formula": "C₆H₁₆N₂", "bader_charges_e": {"N6": -1.03}}, {"state": "the surface without its Mg atom and with 2 H in its place", "formula": "Mg₄₇H₂O₄₈", "other_starts_relaxed_by_dft_lie_higher_by_eV": [0.28], "bonded_neighbours_Å": {"H96": "O84 0.97", "H97": "O89 0.97", "O89": "H97 0.97, Mg78 2.12, Mg42 2.19, Mg74 2.20, Mg77 2.20", "O84": "H96 0.97, Mg69 2.12, Mg37 2.19, Mg70 2.20, Mg73 2.20", "O58": "Mg10 2.01, Mg42 2.04, Mg37 2.04, Mg38 2.06, Mg41 2.06", "O88": "Mg76 2.01, Mg73 2.05, Mg77 2.05, Mg41 2.10", "O85": "Mg71 2.01, Mg70 2.05, Mg74 2.05, Mg38 2.10"}, "gap_eV": {"r²SCAN+rVV10": 3.96, "HSE06-D3(BJ)": 4.78}, "dipole_e_Å": 0.04, "positions_Å": "O58 5.91 2.96 8.05; O84 4.41 1.46 10.28; O85 4.33 4.55 10.27; O88 7.50 1.37 10.27; O89 7.42 4.46 10.28; H96 5.07 2.12 10.54; H97 6.75 3.80 10.54"}, {"state": "MgCl₂(TMEDA)", "formula": "MgC₆H₁₆N₂Cl₂", "bonded_neighbours_Å": {"Mg1": "N9 2.19, N4 2.19, Cl3 2.25, Cl2 2.25"}, "bader_charges_e": {"Mg1": 1.71, "Cl2": -0.87, "Cl3": -0.87, "N4": -1.13, "N9": -1.13}, "homo_lumo_gap_eV": {"r²SCAN+rVV10": 6.0, "HSE06-D3(BJ)": 6.31}, "positions_Å": "Mg1 9.05 9.35 7.04; Cl2 7.39 8.03 6.27; Cl3 10.76 10.49 6.12; N4 9.87 8.35 8.80; C5 11.32 8.10 8.69; C6 9.19 7.07 9.08; C7 9.62 9.33 9.88; C8 8.25 9.95 9.76; N9 8.10 10.70 8.48; C10 6.67 10.92 8.20; C11 8.79 12.00 8.56; H12 11.49 7.37 7.89; H13 11.83 9.02 8.42; H14 11.73 7.70 9.62; H15 9.56 6.63 10.01; H16 8.11 7.23 9.15; H17 9.36 6.39 8.26; H18 9.72 8.85 10.87; H19 10.39 10.09 9.82; H20 7.48 9.18 9.77; H21 8.06 10.62 10.61; H22 6.58 11.47 7.27; H23 6.20 11.51 9.00; H24 6.17 9.97 8.09; H25 9.85 11.86 8.74; H26 8.35 12.62 9.35; H27 8.69 12.51 7.60"}, {"state": "HCl", "formula": "HCl", "bonded_neighbours_Å": {"H1": "Cl2 1.28"}, "bader_charges_e": {"H1": 0.29, "Cl2": -0.29}}, {"state": "H₂O", "formula": "H₂O", "bonded_neighbours_Å": {"H1": "O2 0.96"}, "bader_charges_e": {"H1": 0.57, "O2": -1.14}}]}, "run_times": ["r²SCAN+rVV10 relaxation in our DFT code, with the learned potential PET-MAD choosing the steps, 14 runs (96 to 124 atoms): 30 to 123 s each on 16 vCPUs (AMD EPYC, AMD EPYC 9755, Intel Xeon, Intel Xeon 6975P-C).", "r²SCAN+rVV10 single point in our DFT code, with a search for lower electronic states, 14 runs (96 to 124 atoms): 42 to 241 s each on 16 vCPUs (AMD EPYC, AMD EPYC 9755, Intel Xeon, Intel Xeon 6975P-C).", "search for low forms with the learned potential PET-MAD and D3(BJ), 17 runs (97 to 124 atoms): 858 to 2,909 s each on 16 vCPUs (AMD EPYC, Intel Xeon).", "search for low forms with the learned potential PET-MAD and D3(BJ) (96 atoms): 1,757 s on 32 vCPUs (AMD EPYC).", "rev-vdW-DF2 single point in our DFT code, with a search for lower electronic states, 5 runs (96 to 124 atoms): 24 to 119 s each on 16 vCPUs (AMD EPYC, Intel Xeon, Intel Xeon 6975P-C).", "RPBE single point in our DFT code, with a search for lower electronic states, 5 runs (96 to 124 atoms): 19 to 72 s each on 16 vCPUs (AMD EPYC, AMD EPYC 9755, Intel Xeon).", "HSE06-D3(BJ) single point in our DFT code, with a search for lower electronic states, 2 runs (96 to 124 atoms): 13 to 16 s each on one H100.", "ωB97M-V single point in our DFT code, with a search for lower electronic states, 3 runs (96 to 97 atoms): 21 to 29 s each on one H200.", "HSE06-D3(BJ) single point in our DFT code, with a search for lower electronic states (100 atoms): 380 s on 16 vCPUs (Intel Xeon).", "ωB97M-V single point in our DFT code, with a search for lower electronic states (100 atoms): 949 s on 16 vCPUs (AMD EPYC).", "ωB97M-V single point in our DFT code, with a search for lower electronic states (124 atoms): 30 s on one H100.", "search for a molecule's low forms with the learned potential OrbMol-v2, 4 runs (2 to 27 atoms): 8 to 60 s each on 8 vCPUs (AMD EPYC).", "r²SCAN+rVV10 relaxation of a molecule in our DFT code, with the learned potential OrbMol-v2 choosing the steps, 4 runs (2 to 27 atoms): 13 to 51 s each on 16 vCPUs (AMD EPYC, Intel Xeon).", "r²SCAN+rVV10 single point of a molecule in our DFT code, with a search for lower electronic states, 3 runs (2 to 24 atoms): 32 to 62 s each on 8 vCPUs (AMD EPYC).", "rev-vdW-DF2 single point of a molecule in our DFT code, with a search for lower electronic states, 3 runs (2 to 24 atoms): 18 to 32 s each on 8 vCPUs (AMD EPYC).", "RPBE single point of a molecule in our DFT code, with a search for lower electronic states, 3 runs (2 to 24 atoms): 9 to 18 s each on 8 vCPUs (AMD EPYC).", "HSE06-D3(BJ) single point of a molecule in our DFT code, with a search for lower electronic states (24 atoms): 14 s on one H200.", "ωB97M-V single point of a molecule in our DFT code, with a search for lower electronic states (24 atoms): 26 s on one H200.", "HSE06-D3(BJ) single point in our DFT code, with a search for lower electronic states, 2 runs (97 atoms): 15 to 19 s each on one H200.", "r²SCAN+rVV10 single point of a molecule in our DFT code, with a search for lower electronic states (27 atoms): 60 s on 16 vCPUs (Intel Xeon).", "rev-vdW-DF2 single point of a molecule in our DFT code, with a search for lower electronic states (27 atoms): 33 s on 16 vCPUs (AMD EPYC).", "RPBE single point of a molecule in our DFT code, with a search for lower electronic states (27 atoms): 24 s on 16 vCPUs (AMD EPYC).", "HSE06-D3(BJ) single point of a molecule in our DFT code, with a search for lower electronic states (27 atoms): 55 s on 16 vCPUs (AMD EPYC).", "ωB97M-V single point of a molecule in our DFT code, with a search for lower electronic states (27 atoms): 287 s on 16 vCPUs (Intel Xeon).", "HSE06-D3(BJ) single point of a molecule in our DFT code, with a search for lower electronic states, 2 runs (2 to 3 atoms): 17 to 20 s each on 8 vCPUs (AMD EPYC).", "ωB97M-V single point of a molecule in our DFT code, with a search for lower electronic states, 2 runs (2 to 3 atoms): 60 to 66 s each on 8 vCPUs (AMD EPYC).", "r²SCAN+rVV10 single point of the bulk crystal in our DFT code, with a search for lower electronic states (2 atoms): 5 s on 16 vCPUs (AMD EPYC).", "rev-vdW-DF2 single point of the bulk crystal in our DFT code, with a search for lower electronic states (2 atoms): 4 s on 16 vCPUs (AMD EPYC).", "RPBE single point of the bulk crystal in our DFT code, with a search for lower electronic states (2 atoms): 4 s on 16 vCPUs (AMD EPYC).", "HSE06-D3(BJ) single point of the bulk crystal in our DFT code, with a search for lower electronic states (2 atoms): 14 s on one H200.", "ωB97M-V single point of the bulk crystal in our DFT code, with a search for lower electronic states (2 atoms): 16 s on one H100."]}